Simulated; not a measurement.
{"film": "amorphous In–W oxide (In:W = 5:1)", "defect": "one added H", "series": "Added H atoms in amorphous In–W oxide (In:W = 5:1), from site to site", "method": "Plane-wave PAW DFT in our DFT code, at the one k-point (¼, ¼, ¼) and at the film's own fixed lattice. r²SCAN found the structures, with the middle of a smooth cutoff at 330 eV in the searches and then at 540 eV. HSE06, DD-PBE0 and HISS are single points at those structures, at 510 eV. DD-PBE0 has 1/ε∞ = 0.258 of exact exchange, by the film's calculated ε∞, and HISS is a double range-separated hybrid. An even number of electrons was relaxed without spin, and then tested for a lower magnetic state in r²SCAN, but in the hybrids' single points only at saddles with a narrow gap, and where W has about a fifth or more of r²SCAN's highest filled level. \"HSE06, relaxed\" is no single point, but has each structure converged again in HSE06. At each charge DFT relaxed starting structures about the site, and for a full shell that stayed there a learned potential proposed more. The lowest form at the site was taken, which needn't be the lowest in the cell. Where hops were searched, it then settled, step by step, into any lower minimum that it reaches with its electrons kept, either over less than 0.2 eV or, if that minimum is no hop away, by a way no higher than its lowest hop. Values are for the settled form unless they say otherwise. No search was made for single electrons on one or two W ions, which r²SCAN may not hold. H was searched throughout one sphere, of radius 3.5 Å about an O, so its forms lie at different places. At +1 it's a hydroxyl. At −1 it was searched as H⁻ on metal, and separately as a hydroxyl beside two electrons that metals trap within 4.2 Å of the H, and a level takes the lower of those in each method unless it says otherwise. That second search mostly began by drawing two metals together as the O between them made way, or by making room for a lone pair on any Sn, Sb or Ge. It had no learned potential, hops or settling, so how fast its form arises is unknown, and charge 0 wasn't started from it. A formation energy has the Fermi level at the conduction edge, counts O from ½O₂ and H from ½H₂ at rest, and has Kumagai and Oba's correction for a charge's images. A level (q/q′) is the Fermi level at which those charges tie. Levels are counted from the same method's conduction edge in the perfect cell, with its atoms at rest, so a negative one is in the gap and a positive one in the band. That edge is at Γ, from a 2×2×2 mesh. Electrons that spread over more than a quarter of the atoms are the band's, and give no value. Atoms' shares and charges, lengths and harmonic wavenumbers are r²SCAN's. A free energy adds the ideal gas and three modes for each atom that comes or goes, and no other change in the film's vibrations or edges. To see whether the glass itself had relaxed, each full shell's form was undone, with any missing O put back in the best of up to 25 holes. A form one hop away wasn't, and may include such a gain. It's the end of one of the lowest few hops, and others may end lower. A metal counts as bonded to O and to H within 2.65 and 2.45 Å for In and 2.55 and 2.25 Å for W. A bond to O is broken or made if it passes that by 0.15 Å on both sides. Coordinates are in Å from the O, the vacant site, the H or the middle of two H.", "film's_making": "The film is modelled by 6 cubic and periodic cells of 165 atoms, with no surface and no hydrogen of their own. They're fully oxidised (In at +3, W at +6), so no cation dopes them, and they have no carriers. A learned potential cooled each from a melt, at 30 K/ps from 1,900 to 700 K, at no pressure. Its cations began mixed at random, and cells so small can't show whether they would separate. r²SCAN relaxed the cells to zero pressure, though a cube keeps a shear stress, mostly of 1 to 2 GPa, and aged them: it put a vacancy (neutral, and +2) or a proton at each O, or a hydride beside each metal atom, relaxed, undid that and relaxed again, and kept forms that were over 0.04 eV lower with no O–O or metal–metal bond. A wider search can still find lower ones. A sputtered or ALD film isn't made so, and its structure may differ.", "known_errors": "A random sample of defects was repeated, across some tens of amorphous oxides of In or Sn with various other cations. At the same structures, 34 r²SCAN levels differed in VASP by 0.03 eV, and 70 formation energies by 0.05 (root mean squares; 2 and 4% of the gap). From each method's conduction edge, 136 levels lay on average 0.53 eV higher in r²SCAN than in the RPA with G₀W₀'s edge, and 0.38 higher in HSE06 (20 and 14% of G₀W₀'s gap). DD-PBE0's and HISS's differed from the RPA's by 2 and 4% of it (root mean squares), though their gaps are 19 and 23% wider. None of those was a one-electron level, or that of a hydroxyl's own search. At 16 sites in ten oxides with other cations than In, Ga and Zn, about 50% more starts were added to r²SCAN's search for a hydroxyl at −1. Fourteen kept their energy within 0.05 eV. One came out 0.09 eV higher, and one 0.74 lower, which lowers its level by about a third of r²SCAN's gap. The following tests are of the same methods in amorphous In–Ga–Zn oxides. At 34 sites r²SCAN's search was repeated with twice the effort and another seed. Of their 60 forms, 49 kept their energy within 0.05 eV. Seven came out lower, by up to 0.4 eV (about 30% of r²SCAN's gap), and four higher, by up to 0.75. Forms in five compositions were relaxed again in cells eight times as large, in r²SCAN at the lower cutoff and with no new search. Some bare vacancies then gave their electrons to the band, and fell by 0.4 to 1.5 eV (30% of r²SCAN's gap or more), so the small cell can hold forms that a film wouldn't. They were all three neutral ones whose filled level lay within 0.3 eV of the conduction edge, three of 13 from there to 0.7, and seven of nine at +1 within 0.6, but none of 13 deeper forms. With electrons kept at the defect, 39 levels moved by 0.05 eV (root mean square; 4% of that gap), and 81 formation energies by 0.06, but 20 others, in which more than five atoms move over 0.5 Å, by 0.18 (15%). Those tests were made before the hydroxyl was searched at −1. With about twice the starts its energy stayed within 0.05 eV at 17 of 24 sites, fell at six, by up to 0.3 eV (about 25% of r²SCAN's gap), and rose at one, by 0.4. A site then also starts from the whole cell's other minima, which lowered about one in eight, by a median of 0.3 eV and up to 1.2. Others may be missed by as much. In cells eight times as large, 20 forms with two electrons trapped beside one H were relaxed again too. Five of the nine whose filled level lay over r²SCAN's conduction edge or within 0.3 eV of it gave them to the band, but none of 11 deeper ones. With their electrons kept, their levels moved by 0.05 eV (root mean square; 3% of r²SCAN's gap). With the hydroxyl, 13 r²SCAN levels differed in VASP by 0.02 eV (2% of the gap), and 11 lay on average 0.57 eV over the RPA's, HSE06's 0.36 over, DD-PBE0's 0.04 under and HISS's 0.06 over (19, 12, 1 and 2% of G₀W₀'s gap). The correction for images puts its whole charge at the H, which by a model of two point charges lowers its level by about 0.02 eV.", "lab_check": "Nothing that this method gives for defects in this film has been checked against measurements. Against six measured amorphous oxides with Sn or Mg, HSE06's gaps were on average 31% too narrow, and HISS's and DD-PBE0's 12 and 15% off (root mean squares). What follows is of the same method in oxides of In, Ga and Zn alone. We found no measured thermodynamic level or formation energy of this defect in an amorphous film, so those and their trends with composition are unchecked. r²SCAN and HSE06 make H a shallow donor in crystalline ZnO, In₂O₃ and β-Ga₂O₃, as H or muonium is observed to be, while DD-PBE0 and HISS put its (+1/−1) level 0.3 eV under β-Ga₂O₃'s conduction edge. In dense amorphous InGaZnO₄ each method makes the lowest H⁺ stabler than the lowest H⁻ up to the conduction edge, in all eight cells, and in HSE06 no neutral atom was stable at any of 58 sites, as measured carriers and muons imply. A hydroxyl beside two trapped electrons, which was searched after that check, is stabler than the cell's lowest H⁺ at the edge in one of them in DD-PBE0 and HISS, and in none in r²SCAN or HSE06. With no bar set, H⁻'s filled level there (at the 50 or so sites where it stood out from the valence band) was on average 27% shallower in HSE06 than a measured state that grows with H but may be OH's, and 3 to 6% deeper in HISS and DD-PBE0. Five of hydrogen's harmonic wavenumbers in crystalline ZnO and In₂O₃ were 5.3% from measured ones in r²SCAN (root mean square, with the stretches' anharmonicity taken out), which just misses our bar of 5%. HSE06's gap of amorphous InGaZnO₄ is 21% under measured ones, and DD-PBE0's and HISS's are 8 to 9% over.", "cell": {"atoms": "In50 W10 O105", "side_Å": 13.13, "film's_density_g/cm³": 6.73}, "site": "cell 3, site 143, an O that was chosen at random, apart from its cell's others", "cell's_gap_eV": {"r²SCAN": 1.88, "HSE06": 2.87, "DD-PBE0": 3.65, "HISS": 3.78, "HSE06, relaxed": 2.92}, "calculated_static_permittivity_in_the_correction": 15.1, "charges": [{"charge": "+1", "starting_structures": "60, of which 9 went to another place or bonding", "hydrogen_is": "a hydroxyl", "hydrogen": [{"nearest_O_Å": 0.978, "next_O_Å": 1.97, "between_those_O_Å": 2.84, "nearest_O's_metals": "In at 2.22 Å (5 O), In at 2.27 Å (6 O), In at 2.30 Å (6 O)", "Bader_charge_e": 0.62}], "from_the_chosen_site_Å": 3.01, "film's_change": {"furthest_move": "O by 0.55 Å", "move_over_0.5_Å": "1 O"}, "atoms_within_3.5_Å_xyz": "H 0.00 0.00 0.00; O 0.05 0.82 -0.53; O 0.53 -1.88 0.22; In -1.36 0.29 -2.27; In 2.29 1.20 -0.72; In -0.30 2.66 0.65; O 1.11 0.25 2.56; O -0.65 -1.86 -2.29; O -2.85 -0.33 -0.98; O 2.48 -0.63 -1.88; W -0.09 -3.09 -0.91; O -0.89 1.91 2.45; In 2.35 -1.43 1.91; O 1.87 2.66 0.89; O 3.31 0.19 0.89", "H's_wavenumbers_cm⁻¹": [3525, 974, 783], "formation_energy_eV": {"r²SCAN": -0.79, "HSE06": -0.65, "DD-PBE0": -0.3, "HISS": -0.37, "HSE06, relaxed": -0.6}, "of_which_the_images'_correction_in_r²SCAN_eV": 0.09, "to_add_for_a_free_energy_eV": {"for its H, against 0.05 bar of H₂": {"100 °C": 0.44}}}, {"charge": "0", "searched_without": "any start from the hydroxyl beside trapped electrons, which with one electron may be a form too, and the lowest", "starting_structures": "2, of which 2 gave electrons to the conduction band", "no_form": "r²SCAN found none here, and the hybrids weren't tried."}, {"charge": "−1", "searched_as": "H⁻ on metal", "starting_structures": "45, of which 7 went to another place or bonding and 14 gave electrons to the conduction band", "hydrogen_is": "H on metal", "hydrogen": [{"nearest_O_Å": 2.449, "its_metals": "In at 1.92 Å (5 O), In at 1.92 Å (4 O)", "Bader_charge_e": -0.41}], "from_the_chosen_site_Å": 2.94, "film's_change": {"furthest_move": "O by 0.84 Å", "move_over_0.5_Å": "2 O", "bonds_broken": "2 In–O", "bonds_made": "2 In–O"}, "atoms_within_3.5_Å_xyz": "H 0.00 0.00 0.00; In -0.86 -0.60 -1.61; In 1.53 -1.13 0.25; O -1.49 -0.73 1.80; O 0.87 -1.75 -1.64; O -0.55 1.66 -1.89; O -0.86 2.59 0.65; O 2.76 0.38 -0.58; O -1.96 -2.03 -0.41; O 1.57 1.14 2.21; In -1.39 1.17 2.35; O 1.35 -1.83 2.21; O -3.39 0.05 0.04; W -1.34 3.00 -1.02", "H's_wavenumbers_cm⁻¹": [1210, 1182, 699], "highest_filled_Kohn–Sham_level_with_over_8%_on_H,_where_near_or_over_the_valence_edge_eV": {"r²SCAN": -1.61, "HSE06": -2.44, "DD-PBE0": -3.21, "HISS": -3.22, "HSE06, relaxed": -2.51}, "formation_energy_eV": {"r²SCAN": 0.74, "HSE06": 0.62, "DD-PBE0": 0.26, "HISS": 0.25, "HSE06, relaxed": 0.58}, "of_which_the_images'_correction_in_r²SCAN_eV": 0.07, "to_add_for_a_free_energy_eV": {"for its H, against 0.05 bar of H₂": {"100 °C": 0.31}}}, {"charge": "−1", "searched_as": "a hydroxyl beside two trapped electrons", "starting_structures": "93, of which 35 gave electrons to the conduction band, 24 went to another place or bonding and 3 trapped their charge elsewhere in the film", "hydrogen_is": "a hydroxyl", "hydrogen": [{"nearest_O_Å": 0.979, "next_O_Å": 2.06, "between_those_O_Å": 2.71, "nearest_O's_metals": "In at 2.25 Å (6 O), In at 2.25 Å (6 O), In at 2.27 Å (5 O)", "Bader_charge_e": 0.62}], "trapped_electrons": {"of_the_highest_filled_level": "In with 5 O has 20% (and gains 0.53 e), In with 5 O has 18% (and gains 0.53 e)", "closest_of_those_metals": "In–In at 2.74 Å, against 3.32 in the perfect film"}, "from_the_chosen_site_Å": 3.13, "film's_change": {"furthest_move": "O by 1.53 Å", "move_over_0.5_Å": "3 O", "bonds_broken": "1 In–O", "bonds_made": "2 In–O"}, "atoms_within_3.5_Å_xyz": "H 0.00 0.00 0.00; O 0.14 0.73 -0.64; O -0.36 0.36 2.00; O 0.69 -2.06 0.12; In -0.28 2.44 0.78; In -1.20 0.16 -2.36; In 2.36 1.04 -0.79; O -2.71 -0.46 -1.06; O -0.50 -2.00 -2.38; O 2.00 2.48 0.81; O 2.61 -0.78 -1.95; W 0.05 -3.24 -1.00", "H's_wavenumbers_cm⁻¹": [3538, 1001, 772], "trapped_electrons'_Kohn–Sham_level_eV": {"r²SCAN": -0.65, "HSE06": -1.23, "DD-PBE0": -1.97, "HISS": -1.73, "HSE06, relaxed": -1.34}, "formation_energy_eV": {"r²SCAN": 0.29, "HSE06": 0.05, "DD-PBE0": -0.29, "HISS": -0.18, "HSE06, relaxed": 0.01}, "of_which_the_images'_correction_in_r²SCAN_eV": 0.08, "to_add_for_a_free_energy_eV": {"for its H, against 0.05 bar of H₂": {"100 °C": 0.45}}, "relaxed_at_+1,_in_r²SCAN_at_the_lower_cutoff": {"over_the_form_given_at_+1_eV": 0.0, "film's_furthest_atom_from_its_first_place_Å": 0.55}}], "level_(+1/−1)_from_the_conduction_edge_eV": {"r²SCAN": 0.54, "HSE06": 0.35, "DD-PBE0": 0.0, "HISS": 0.1, "HSE06, relaxed": 0.31}, "that_level_with_each_form_at_−1_eV": {"searched as H⁻ on metal": {"r²SCAN": 0.77, "HSE06": 0.63, "DD-PBE0": 0.28, "HISS": 0.31, "HSE06, relaxed": 0.59}, "searched as a hydroxyl beside two trapped electrons": {"r²SCAN": 0.54, "HSE06": 0.35, "DD-PBE0": 0.0, "HISS": 0.1, "HSE06, relaxed": 0.31}}, "stable_charge_at_the_conduction_edge,_before_any_hop": {"r²SCAN": "+1", "HSE06": "+1", "DD-PBE0": "+1", "HISS": "+1", "HSE06, relaxed": "+1"}, "those_methods_agree_on_it": true, "note_on_the_runs": "A run of rough relaxations has up to four, with the time of all and the steps of the longest.", "run_times": ["rough r²SCAN relaxations of a search, in our DFT code, 59 runs (165 to 166 atoms): 64 to 4,124 s each on 4 vCPUs (AMD EPYC, AMD EPYC 9755, Intel Xeon).", "relaxations with a learned potential, and not DFT, 2 runs (166 atoms): 6 to 7 s each on one shared H100.", "r²SCAN relaxation and single point, in our DFT code, 5 runs (165 to 166 atoms): 229 to 973 s each on 8 vCPUs (AMD EPYC, AMD EPYC 9755, Intel Xeon).", "single points in HSE06, DD-PBE0, HISS, with the search for lower states, in our DFT code, 4 runs (165 to 166 atoms): 44 to 114 s each on one H100.", "HSE06 relaxation and single point, in our DFT code, 4 runs (165 to 166 atoms): 24 to 29 s each on one H100.", "r²SCAN force constants by finite differences, in our DFT code, 3 runs (166 atoms): 250 to 502 s each on 8 vCPUs (AMD EPYC, Intel Xeon).", "the molecule H₂ in each method, in our DFT code (2 atoms): 44 s on one H200.", "single points in r²SCAN, HSE06, DD-PBE0, HISS, with the search for lower states, in our DFT code (165 atoms): 134 s on one H100.", "single points in HSE06, with the search for lower states, in our DFT code (165 atoms): 40 s on one H100."]}